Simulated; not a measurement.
{"formula": "Cu2InBSe4", "space_group": "I-4", "property": "point defect", "of": {"defect": "N on Se's site"}, "method": {"name": "r²SCAN supercell at one k-point, searched from several starting structures in PBEsol, corrected for its size, and set against HSE06's band edges", "program": "VASP 6.6.1, with our DFT code for the band edges and the permittivity, and pydefect 0.10.1 for the correction", "known_error": "Twenty-four acceptors' levels were 0.26 eV from measured ones on average, and mostly too deep; formation energies were 0.5 eV off for Schottky and Frenkel pairs, nearly all in halides, and a like calculation of neutral oxygen vacancies was 0.8 eV off."}, "notes": ["Charges from +1 to −1 were calculated, in a supercell of 48 atoms whose images lie 10.3 Å apart. There, at one mean-value k-point, away from Γ, VASP relaxed seven defect structures with PBEsol, and then, with r²SCAN, the best at each charge that the defect held. A relaxation stops, often at its first step in the second functional, once it is predicted to gain under 4 meV more in the first or 8 meV in the second, and that gain is counted. One that runs out of steps may have up to 50 meV left. The size correction (after Kumagai and Oba) uses a static permittivity of 11.8.", "Only the nearest neighbours are listed, so longer bonds may be left out.", "The remaining notes are on the crystal's structure and ground state.", "r²SCAN puts Cu's and Ag's filled d levels too high, so such a compound's gap is typically 0.6 to 1.1 eV too narrow, and can close."], "caution": "Some of these results are doubtful; see the notes after them.", "structure": {"cell": {"a": 5.515, "c": 10.827}, "sites": [["Cu", "2a", 0, 0, 0], ["Cu", "2c", 0, 0.5, 0.25], ["In", "2b", 0, 0, 0.5], ["B", "2d", 0, 0.5, 0.75], ["Se", "8g", 0.2059, 0.2615, 0.8579]], "relaxed_in": "r²SCAN", "starting_structure": "a calculated one from the Open Quantum Materials Database"}, "values": {"host_band_gap_eV": 1.72, "stable_charges": [0, -1], "transition_levels": [{"charges": "0/-1", "above_valence_band_eV": 0.09, "below_conduction_band_eV": 1.63, "kind": "shallow acceptor"}], "formation_energy_with_fermi_level_at_valence_band_top_eV": {"0": 3.99, "-1": 4.07}, "formation_energy_with_fermi_level_in_mid_gap_eV": 3.22, "growth_for_these_energies": {"favours_the_defect": "most", "chemical_potentials_from_elements_at_0_K_eV": {"N": -2.39, "Se": -0.11}, "in_equilibrium_with": ["the phases into which the crystal would decompose, in its place", "solid BSe from our own calculations", "solid BN from the Materials Project"]}}, "ground_state": {"method": "r²SCAN", "program": "our DFT code", "energy_above_hull_meV_per_atom": 51, "magnetic_order": "none"}, "notes_on_the_results": {"notes": ["Aligned by the mean electrostatic potential, HSE06's valence-band top lies 0.55 eV below r²SCAN's, and its conduction-band bottom 0.18 eV above r²SCAN's, whose gap is 0.98 eV with the supercell's settings. Unless it is said below, a deep level stays put while those edges move, so its depth changes by that edge's shift.", "The level (0/−1) is shallow: no deeper state of its hole was found by a search that began in PBEsol, and a hydrogen-like model with a calculated band mass of 0.89 free-electron masses binds it by roughly 0.087 eV.", "At a charge of −1, it has 1 B at 1.43 Å, 2 Cu at 1.97 Å and 1 In at 2.17 Å, where Se had 1 B at 2.09 Å, 2 Cu at 2.40 to 2.46 Å and 1 In at 2.59 Å, and lies 0.3 Å off the site, and 2 Cu atoms have moved 0.8 Å towards the defect's site.", "These energies put the crystal 51 meV per atom above its competing phases of other formulas, so it is taken as level with them, which narrows the chemical potentials' range or fixes them.", "N₂ is taken as no richer than at 1000 K and 1 bar, and all else is at 0 K. No growth is in equilibrium with so unstable a crystal. Its own atoms' chemical potentials are on average 0.05 eV higher than those that are used, and one element's may be many times that, which would shift the formation energies, but not the levels."]}, "run_times": {"this_property": ["Our DFT code, r²SCAN single point (8 atoms, 4×4×4 k-mesh): 8 s on 4 vCPUs (AMD EPYC).", "Our DFT code, HSE06 single point with band energies (8 atoms, 5×5×5 k-mesh, bands at 2 k-points): 72 s on 16 vCPUs (AMD EPYC).", "Our DFT code, r²SCAN single point with band energies (8 atoms, 128 k-points, bands at 4 k-points): 11 s on 4 vCPUs (AMD EPYC).", "Our DFT code, r²SCAN DFPT Γ-point phonons, permittivity and Born charges with their ground state (8 atoms, 128 k-points, 432-point k-mesh for the density and further k-points of its own for the field's response): 2.2 min on 16 vCPUs (AMD EPYC).", "pydefect, finite-size charge corrections, 6 runs: 2 s each on 4 vCPUs, summing to 12 s.", "Its runs, timed or not, include those on the perfect crystal, and any on an element, but not those behind its hull of competing phases."]}}